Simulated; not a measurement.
{"formula": "MgCoZn", "space_group": "Imma", "property": "altermagnetism and spin splitting", "method": {"name": "r²SCAN", "program": "dft", "known_error": "Its classing of a given order agreed with a second analysis for all 137 antiferromagnets in our tests, so it is as sure as the calculated order and structure."}, "notes": ["The remaining notes are on the crystal's structure and ground state.", "r²SCAN can give a metal moments that are too large, or that the real one lacks, and can choose the wrong order."], "caution": "The crystal's structure or ground state is in some doubt; see the notes after the results.", "values": {"is_altermagnet": false, "largest_spin_moment_within_a_sphere_μB": 1.53, "best_other_order_less_best_altermagnet_meV_per_magnetic_atom": -267}, "structure": {"cell": {"a": 4.919, "b": 5.04, "c": 6.987}, "sites": [["Mg", "4e", 0, 0.25, 0.6165], ["Co", "4c", 0.25, 0.25, 0.25], ["Zn", "4a", 0, 0, 0]], "relaxed_in": "r²SCAN", "starting_structure": "a calculated one from the Materials Project"}, "ground_state": {"method": "r²SCAN", "program": "dft", "energy_above_hull_meV_per_atom": 0, "magnetic_order": "antiferromagnetic"}, "notes_on_the_results": {"notes": ["In the calculated order, spins are parallel out to 2.46 Å, and opposed in half of the Co–Co pairs at 4.31 Å and in none at 4.92 Å. The real crystal's pattern can be another.", "It isn't an altermagnet, since a translation takes one spin's atoms to the other's, which makes the two spins' bands the same at every k-point. Of the orders that were searched, the best altermagnet lies 267 meV per Co higher. That compares the best order of each sort on the structure and k-points of the search's rougher runs, and so leaves out what each gains by relaxing.", "The remaining notes are on the crystal's structure and ground state.", "In its magnetic order, a distortion shifts atoms by up to 0.02 Å, which is averaged out in the structure that is given."]}}